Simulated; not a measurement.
{"formula": "CdIn4As4Se", "space_group": "R3m", "property": "Pockels effect", "method": {"name": "r²SCAN perturbation theory for χ⁽²⁾, the Raman tensors and the Born charges, and r²SCAN+rVV10 finite displacements for the vibrations at Γ, in a clamped cell at 0 K and at low optical frequency", "program": "The DFT code, with our own scripts for combining those by Veithen, Gonze and Ghosez's formula", "known_error": "The error of these figures isn't known, since our tests against measurement counted no such run."}, "caution": "Some of these results are doubtful; see the notes after them.", "values": {"largest_r_pm_per_V": null, "largest_n3r_pm_per_V": null, "largest_n3r_over_the_permittivity_along_the_field_pm_per_V": null}, "structure": {"cell": {"a": 4.299, "c": 52.852}, "sites": [["Cd", "3a", 0, 0, 0], ["In", "3a", 0, 0, 0.1983], ["In", "3a", 0, 0, 0.3986], ["In", "3a", 0, 0, 0.5978], ["In", "3a", 0, 0, 0.7984], ["As", "3a", 0, 0, 0.049], ["As", "3a", 0, 0, 0.2484], ["As", "3a", 0, 0, 0.4488], ["As", "3a", 0, 0, 0.8486], ["Se", "3a", 0, 0, 0.6474]], "relaxed_in": "r²SCAN+rVV10", "starting_structure": "a calculated one, made by putting other elements into a structure from the Materials Project or the Crystallography Open Database and relaxing it with the learned potential PET-OMat"}, "ground_state": {"method": "r²SCAN+rVV10", "program": "dft", "energy_above_hull_meV_per_atom": 8, "magnetic_order": "none"}, "notes_on_the_results": {"notes": ["This run failed a check, so its figures are only in these notes, as calculated, and aren't given as values. In r²SCAN+rVV10 the gap is only 0.14 eV, under our limit of 0.3 eV, below which a response of third order may be far off. In r²SCAN+rVV10 the least direct gap is only 0.14 eV, under our limit of 0.7 eV, below which a response of third order depends strongly on the gap, and may not be converged. In r²SCAN+rVV10 the least direct gap is only 0.14 eV, under our limit of 0.3 eV, below which the response to a field may not be converged.", "The electrons' response keeps r²SCAN's own gap, which is about 0.2 eV on its k-mesh, though a mesh can miss the band edges. The cell is clamped, as above its acoustic resonances, so the part that a piezoelectric strain adds is left out.", "r in pm/V, with its electrons' and its ions' parts in brackets, and x along a and z along c: r₂₂ = +12.1 (+16.4, −4.28), r₃₃ = −9.86 (−12.3, +2.49), r₁₃ = −3.20 (−0.80, −2.40), r₅₁ = −2.38 (−0.90, −1.48), and symmetry gives the rest.", "The largest coefficient for any polarisation of the light and direction of the field is 13.0 pm/V, for light polarised at θ = 78° from z and φ = 30° from x, and a field at θ = 74° from z and φ = 30° from x. The clamped permittivity along that field is 15.7.", "Of that coefficient, taken as positive, the electrons give +15.8 pm/V and the ions −2.74. The ions' largest parts come from the vibrations at 215 cm⁻¹ (−1.64 pm/V, with its kinetic energy 62% on As and 38% on In), 216 cm⁻¹ (−1.41 pm/V, with 62% on As and 38% on In) and 219 cm⁻¹ (−0.50 pm/V, with 63% on As and 37% on In).", "The electrons' refractive index n at low frequency is 3.576 for light polarised across c and 3.375 along it. A field E changes the refractive index n by −n³rE/2.", "The product n³r reaches 591 pm/V, for about the same light and field as r.", "The ratio of n³r to the clamped permittivity along the field reaches 37.7 pm/V, for about the same light and field as r.", "The remaining notes are on the crystal's structure and ground state.", "In r²SCAN+rVV10, a gap as narrow as this crystal's is often half the real one, or less."]}, "run_times": {"this_property": ["r²SCAN DFPT Raman tensors and χ⁽²⁾ with their ground state (10 atoms, 49 k-points, 392-point k-mesh for the density and further k-points of its own for the field's response): 32 min on 16 vCPUs (AMD EPYC).", "r²SCAN+rVV10 finite-difference Γ-point phonons with their ground state (10 atoms, 169 k-points): 2.4 min on 16 vCPUs (AMD EPYC).", "r²SCAN DFPT permittivity and Born charges with their ground state (10 atoms, 169 k-points, 800-point k-mesh for the density and further k-points of its own for the field's response): 3.1 min on 16 vCPUs (AMD EPYC).", "Together these used 10 vCPU-hours."]}}